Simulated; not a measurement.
{"formula": "V2O5", "space_group": "Pmmn", "property": "electronic permittivity and Born charges", "method": {"name": "HSE06 perturbation theory, with the ions held, on the structure from r²SCAN+rVV10", "program": "dft", "known_error": "In our tests of HSE06 on 19 crystals without moments, the electronic permittivity was typically 2% from the measured one, and at worst 35% too low."}, "notes": ["The indices and the reflectance, at normal incidence, hold well below the gap and above the vibrations, and the polarisability is by Clausius and Mossotti's relation. A single permittivity is a mean over directions, and the single index and the reflectance follow from the mean electronic permittivity. The principal indices are listed lowest first, and the birefringence is their spread.", "Tensors have x along a and y in the plane of a and b, and a Born tensor is that of the atom at its site's listed position, with a row for each direction of the field. An element's sites are numbered in the structure's order.", "The structure's stability wasn't tested in HSE06.", "The remaining notes are on the crystal's structure and ground state.", "A real form can lie above another if it is made at high pressure or temperature. DFT can also misrank two forms, as r²SCAN puts rutile above anatase, and hcp Co above bcc.", "In our tests on thirteen oxides of pentavalent V, the gap in r²SCAN was from 13% narrower than the measured one to 30% wider, and more often wider."], "caution": "The crystal's structure or ground state is in some doubt; see the notes after the results.", "values": {"electronic_permittivity": 4.71, "refractive_index": 2.17, "principal_refractive_indices": [1.923, 2.231, 2.335], "birefringence": 0.411, "reflectance_below_the_gap": 0.136, "electronic_polarisability_Å3_per_formula_unit": 11.4, "electronic_permittivity_tensor": [[4.98, 0, 0], [0, 5.45, 0], [0, 0, 3.7]], "born_charges_e": [{"site": "V", "mean": 5.56, "tensor": [[6.17, 0, 0], [0, 6.74, -0.61], [0, -0.1, 3.79]]}, {"site": "O1", "mean": -2.97, "tensor": [[-0.97, 0, 0], [0, -7.17, 0], [0, 0, -0.79]]}, {"site": "O2", "mean": -1.23, "tensor": [[-0.59, 0, 0], [0, -0.6, 0.28], [0, 0.1, -2.5]]}, {"site": "O3", "mean": -2.85, "tensor": [[-5.1, 0, 0], [0, -2.56, 0.64], [0, 0.32, -0.89]]}]}, "measured": ["Measured: electronic permittivity 4.", "Measured: refractive index 2.42."], "structure": {"origin_choice": 2, "cell": {"a": 3.535, "b": 11.563, "c": 4.222}, "sites": [["V", "4e", 0.25, 0.1018, 0.1119], ["O", "2a", 0.25, 0.25, 1.0065], ["O", "4e", 0.25, 0.1032, 0.4853], ["O", "4e", 0.25, 0.5687, 0.9962]], "relaxed_in": "r²SCAN+rVV10", "starting_structure": "a measured one from the Crystallography Open Database"}, "ground_state": {"method": "r²SCAN+rVV10", "program": "dft", "energy_above_hull_meV_per_atom": 13, "magnetic_order": "none"}, "notes_on_the_results": {"notes": ["The remaining notes are on the crystal's structure and ground state.", "The crystal lies 13 meV per atom above another structure of this formula, one from our own calculations in space group P4/n."]}, "run_times": {"this_property": ["HSE06 single point (14 atoms, 24 k-points): 21 s on 16 vCPUs (Intel Xeon).", "HSE06 DFPT permittivity and Born charges with their ground state (14 atoms, 24 k-points): 2.7 min on 16 vCPUs (AMD EPYC).", "Together these used 49 vCPU-minutes."]}}